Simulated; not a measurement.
{"formula": "LiLa2Ni4Si3", "space_group": "P-4m2", "property": "relaxed structure and formation energy", "method": {"name": "r²SCAN", "program": "dft", "known_error": "On alloys and other crystals with few anions or none in our tests, it missed measured formation enthalpies by 0.05 eV per atom and volumes by 1.5% on average. Its competing phases and elements may have used any of our builds. Put on one zero, their energies agreed within 0.13 meV per atom in nine of ten, but about one magnetic run in fifty ended in another state."}, "notes": ["A learned potential took the relaxation's first steps, and DFT finished it. No distortion of lower symmetry was looked for, except any that an order of spins or orbitals brings, so the crystal may be unstable against one.", "The hull is built from a list of measured and predicted phases of these elements, in the same method. Most of those were relaxed by a learned potential and then loosely by DFT, which in a few left the potential's cell as it was.", "In our tests the cohesive energies of 22 transition metals missed by 0.4 eV per atom on average, and a compound carries its elements' errors in proportion.", "The states at the Fermi level are averaged over about 0.1 eV.", "A label such as Ni1 counts that element's sites, in the structure's order.", "Our list of phases has no other structure of this formula, so none was compared."], "values": {"formation_energy_eV_per_atom": -0.64, "energy_above_hull_meV_per_atom": 18, "cohesive_energy_eV_per_atom": 4.85, "band_gap_eV": 0.0, "states_at_fermi_level_per_eV_per_atom": 0.71, "unenhanced_sommerfeld_coefficient_mJ_per_K2_per_mol_of_atoms": 1.68, "density_g_per_cm3": 6.21, "volume_Å3_per_atom": 16.15, "magnetic_order": "none", "dimensions_of_bonding": 3, "is_polar": false, "nearest_neighbours_Å": {"Ni–Si": 2.36, "Li–Ni": 2.41, "La–Ni": 3.11}, "neighbours": {"Li": "4 Ni at 2.41 Å, 4 Si at 2.90 Å and 4 La at 3.16 Å", "La": "8 Ni (4 at 3.11 and 4 at 3.16 Å), 6 Si (4 at 3.15 and 2 at 3.16 Å) and 2 Li at 3.16 Å [1 more Si at 3.57 Å]", "Ni1 and Ni2": "4 Si at 2.36 Å, 4 Ni at 2.90 Å and 4 La at 3.16 Å", "Ni3": "3 Si (1 at 2.38 and 2 at 2.41 Å), 2 Li at 2.41 Å and 4 La at 3.11 Å", "Si1": "4 Ni at 2.41 Å, 4 Li at 2.90 Å and 4 La at 3.16 Å [distorted cuboctahedron]", "Si2": "5 Ni (4 at 2.36 and 1 at 2.38 Å) and 4 La at 3.15 Å [1 more La at 3.57 Å]"}, "shortest_distances_of_other_pairs_Å": {"Si–Si": 3.72}, "lowest_mixture_of_other_formulas": [{"formula": "La2Ni3Si2", "space_group": "P2_1/c", "share_of_atoms": 0.52, "formation_energy_eV_per_atom": -0.709}, {"formula": "LaNi5Si3", "space_group": "Cmcm", "share_of_atoms": 0.223, "formation_energy_eV_per_atom": -0.698, "structure_is_from": "Alexandria"}, {"formula": "LaNi2Si2", "space_group": "I4/mmm", "share_of_atoms": 0.133, "formation_energy_eV_per_atom": -0.778, "structure_is_from": "the Materials Project"}, {"formula": "Li21Si5", "space_group": "F-43m", "share_of_atoms": 0.124, "formation_energy_eV_per_atom": -0.239, "structure_is_from": "the Materials Project"}], "energy_above_that_mixture_meV_per_atom": 18}, "structure": {"cell": {"a": 4.099, "c": 9.611}, "sites": [["Li", "1a", 0, 0, 0], ["La", "2g", 0, 0.5, 0.2499], ["Ni", "1c", 0.5, 0.5, 0.5], ["Ni", "1d", 0, 0, 0.5], ["Ni", "2g", 0, 0.5, 0.8686], ["Si", "1b", 0.5, 0.5, 0], ["Si", "2g", 0, 0.5, 0.6212]], "relaxed_in": "r²SCAN", "before_relaxation": {"source": "a calculated one from the Alexandria database", "space_group": "P-4m2", "cell": {"a": 4.11, "c": 9.667}, "sites": [["Li", "1a", 0, 0, 0], ["La", "2g", 0, 0.5, 0.2495], ["Ni", "1c", 0.5, 0.5, 0.5], ["Ni", "1d", 0, 0, 0.5], ["Ni", "2g", 0, 0.5, 0.868], ["Si", "1b", 0.5, 0.5, 0], ["Si", "2g", 0, 0.5, 0.6215]]}}, "notes_on_the_results": {"notes": ["The formation energy is relative to bcc Li, double hcp La, ferromagnetic fcc Ni and diamond Si.", "The relaxed crystal is itself among the listed phases, one from Alexandria.", "No lower state came from starting with parallel or opposed spins. The first, coarse run had moments, which died in the relaxation."]}, "run_times": {"relaxation_and_ground_state": ["The learned potential PET-OMat, first guess at the structure, which DFT may not use (10 atoms): 7 s on 4 vCPUs (Intel Xeon).", "r²SCAN single point, 13 runs: from 10 s (10 atoms, 196 k-points, light settings) to 49 s (20 atoms, 128 k-points, spin-polarised, light settings) on 4 vCPUs, summing to 5.4 min.", "r²SCAN relaxation, 2 runs (10 atoms, 256 k-points, spin-polarised, 5 steps): 1.7 min each on 4 vCPUs (Intel Xeon).", "r²SCAN single point with band energies (10 atoms, 256 k-points, bands at 148 k-points): 31 s on 4 vCPUs (Intel Xeon 6975P-C).", "Together these used 38 vCPU-minutes."]}}